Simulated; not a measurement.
{"formula": "C12H17Cl2N2O3Re", "space_group": "P1", "property": "orbital make-up of the electronic states", "method": {"name": "r²SCAN+rVV10, with Löwdin's projections of the states", "program": "our DFT code", "known_error": "In our tests on 61 crystals, our DFT code and VASP agreed within 0.05 eV on a centre and 1 point on a share nine times in ten, but another choice of orbitals often changes a share by 10 to 60% of itself, and typically moves a centre by 0.1 eV, or by 0.3 for an early metal's d and 0.7 for a metal's p."}, "notes": ["Our DFT code projects the states on free atoms' orbitals, made orthogonal by Löwdin's method, and our own script averages over energy, so counts and shares are approximate.", "A shell's centre is the mean energy of the middle 80% of its filled states, over all its element's atoms, and its marks are the means around their 10% and 90% points. Its count includes its share of the bonds, so a formally empty shell has one too.", "What a shell has below the lowest energy that is counted, as in the 2s bands of N, O and F, is left out, so its count can be short.", "Energies are from the valence-band top, and states are counted down to −12 eV. A shell may have gaps between its marks, so its centre is a mean and needn't be a level. Weight in a distant band can pull a mark far out, and the centre too.", "The shares of the highest filled and the lowest empty state are means over any states that are degenerate with them. Those within 0.3 eV can differ, since a flatter band nearby can outweigh that state.", "The rest of the states lies in shells that aren't named, such as most elements' outer s, or in no orbital, as between the atoms. Most metals' empty p shells aren't projected on, so their neighbours' counts and shares take in part of that weight.", "These states are calculated without spin–orbit coupling, which would split Re 5d."], "caution": "The crystal's structure or ground state is in some doubt; see the notes after the results.", "values": {"filled_shells": {"N 2p": {"electrons_per_atom": 3.4, "centre_eV": -6.34, "lower_mark_eV": -9.7, "upper_mark_eV": -3.1}, "H 1s": {"electrons_per_atom": 0.6, "centre_eV": -5.63, "lower_mark_eV": -9.2, "upper_mark_eV": -3.1}, "Re 5d": {"electrons_per_atom": 4.7, "centre_eV": -3.9, "lower_mark_eV": -7.4, "upper_mark_eV": 0.0}, "C 2p": {"electrons_per_atom": 2.7, "centre_eV": -5.54, "lower_mark_eV": -9.0, "upper_mark_eV": -2.7}, "O 2p": {"electrons_per_atom": 4.6, "centre_eV": -4.69, "lower_mark_eV": -8.2, "upper_mark_eV": -2.0}, "Cl 3p": {"electrons_per_atom": 5.5, "centre_eV": -3.09, "lower_mark_eV": -4.9, "upper_mark_eV": -1.7}}, "shares_within_0.3_eV_of_the_valence_band_top_percent": {"Re 5d": 68, "Cl 3p": 25, "C 2p": 3, "H 1s": 1, "O 2p": 1, "N 2p": 1, "the rest": 2}, "shares_within_0.3_eV_of_the_conduction_band_bottom_percent": {"Re 5d": 48, "O 2p": 26, "C 2p": 17, "Cl 3p": 4, "N 2p": 2, "H 1s": 1, "the rest": 3}, "shares_of_the_highest_filled_state_percent": {"Re 5d": 68, "Cl 3p": 26, "C 2p": 2, "H 1s": 1, "O 2p": 1, "N 2p": 1, "the rest": 2}, "shares_of_the_lowest_empty_state_percent": {"Re 5d": 46, "O 2p": 25, "C 2p": 19, "Cl 3p": 3, "N 2p": 3, "H 1s": 1, "the rest": 3}}, "structure": {"cell": {"a": 6.724, "b": 11.093, "c": 11.417, "alpha": 113.72, "beta": 96.63, "gamma": 96.19}, "sites": [["N", "1a", -0.0173, -0.0029, 0.0022], ["N", "1a", 0.0394, 0.3366, 0.6506], ["N", "1a", 0.1209, 0.1945, 0.2467], ["N", "1a", 0.1804, 0.5248, 0.894], ["H", "1a", 0.0767, 0.532, 0.1815], ["H", "1a", 0.0732, 0.6591, 0.1262], ["H", "1a", 0.1233, 0.9299, 0.8431], ["H", "1a", 0.2277, 0.497, 0.496], ["H", "1a", 0.2033, 0.3906, 0.9805], ["H", "1a", 0.3189, 0.7026, 0.3846], ["H", "1a", 0.3067, 0.8207, 0.3168], ["H", "1a", 0.2433, 0.6237, 0.9456], ["H", "1a", 0.2798, 0.0237, 0.4952], ["H", "1a", 0.3704, 0.2884, 0.3924], ["H", "1a", 0.4489, 0.674, 0.1288], ["H", "1a", 0.4434, 0.4292, 0.8791], ["H", "1a", 0.4228, 0.4774, 0.255], ["H", "1a", 0.4157, 0.5255, 0.7888], ["H", "1a", 0.5445, 0.7871, 0.3675], ["H", "1a", 0.4731, 0.2239, 0.6892], ["H", "1a", 0.4924, 0.4413, 0.1011], ["H", "1a", 0.4381, 0.8825, 0.6105], ["H", "1a", 0.5012, 0.0437, 0.7408], ["H", "1a", 0.6482, 0.5653, 0.2413], ["H", "1a", 0.6092, 0.008, 0.5984], ["H", "1a", 0.6989, 0.7247, 0.5671], ["H", "1a", 0.6978, 0.3132, 0.1957], ["H", "1a", 0.6831, 0.8826, 0.7898], ["H", "1a", 0.7325, 0.0177, 0.0964], ["H", "1a", 0.7427, 0.1123, 0.0047], ["H", "1a", 0.7799, 0.2381, 0.5143], ["H", "1a", 0.867, 0.8477, 0.5481], ["H", "1a", 0.8425, 0.1321, 0.8546], ["H", "1a", 0.8788, 0.5072, 0.3992], ["H", "1a", 0.9461, 0.7794, 0.6582], ["H", "1a", 0.9126, 0.8991, 0.9635], ["H", "1a", 0.9214, 0.0291, 0.4095], ["H", "1a", 0.9917, 0.0681, 0.7357], ["Re", "1a", 0.2304, 0.0155, 0.15], ["Re", "1a", 0.9332, 0.516, 0.7489], ["C", "1a", 0.0121, 0.1137, 0.4919], ["C", "1a", 0.0625, 0.0211, 0.8955], ["C", "1a", 0.1159, 0.4695, 0.9854], ["C", "1a", 0.1415, 0.4145, 0.4097], ["C", "1a", 0.151, 0.5766, 0.1245], ["C", "1a", 0.2228, 0.2999, 0.3535], ["C", "1a", 0.2111, 0.1115, 0.5398], ["C", "1a", 0.2294, 0.3335, 0.702], ["C", "1a", 0.2509, 0.1293, 0.9563], ["C", "1a", 0.3871, 0.742, 0.3218], ["C", "1a", 0.3334, 0.4555, 0.8191], ["C", "1a", 0.3202, 0.2222, 0.6462], ["C", "1a", 0.3751, 0.6303, 0.1869], ["C", "1a", 0.49, 0.5219, 0.1955], ["C", "1a", 0.5611, 0.9669, 0.6654], ["C", "1a", 0.7391, 0.923, 0.7241], ["C", "1a", 0.8177, 0.8123, 0.6187], ["C", "1a", 0.8354, 0.0811, 0.0688], ["C", "1a", 0.8458, 0.3121, 0.2434], ["C", "1a", 0.8954, 0.4005, 0.9396], ["C", "1a", 0.9076, 0.0437, 0.8021], ["C", "1a", 0.9375, 0.2007, 0.189], ["C", "1a", 0.9482, 0.4196, 0.3551], ["C", "1a", 0.9313, 0.2284, 0.549], ["O", "1a", 0.0671, 0.9248, 0.1959], ["O", "1a", 0.1043, 0.6076, 0.7086], ["O", "1a", 0.3102, 0.2017, 0.9066], ["O", "1a", 0.3461, 0.1299, 0.0635], ["O", "1a", 0.8071, 0.4048, 0.833], ["O", "1a", 0.8123, 0.3444, 0.9973], ["Cl", "1a", 0.3806, 0.8444, 0.0051], ["Cl", "1a", 0.531, 0.0748, 0.301], ["Cl", "1a", 0.6383, 0.4623, 0.5944], ["Cl", "1a", 0.7838, 0.6886, 0.8932]], "relaxed_in": "r²SCAN+rVV10", "starting_structure": "a measured one from the Crystallography Open Database"}, "ground_state": {"method": "r²SCAN+rVV10", "program": "our DFT code", "energy_above_hull_meV_per_atom": 182, "magnetic_order": "none"}, "notes_on_the_results": {"notes": ["The remaining notes are on the crystal's structure and ground state.", "The crystal's relaxation moved far from the starting structure.", "Its volume ends 5% smaller than in the measured structure from which it began. The calculation leaves out thermal and zero-point expansion.", "In our tests on crystals of molecules, so narrow a gap in r²SCAN+rVV10 was typically 25 to 40% narrower than HSE06's."]}, "run_times": {"this_property": ["Our DFT code, r²SCAN+rVV10 single point with density of states (74 atoms, 36 k-points, 324-point k-mesh for the density of states): 6.4 min on 16 vCPUs (AMD EPYC)."]}}